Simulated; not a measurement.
{"formula": "CaSi2O5", "space_group": "P-1", "property": "surface energy and band edges", "of": {"face": "(0 1 1)", "termination": "Si, with O at 0.37 Å beneath it as cut"}, "method": {"name": "r²SCAN on a slab, with HSE06 for the band edges that are marked so", "program": "dft", "known_error": "In our tests on ten faces, ionisation energies were on average 0.4 eV off in HSE06 and 0.8 in r²SCAN, and up to 1.1 and 1.7 too low (MgO), and seven faces' affinities 0.3 and 0.4 eV off on average, and up to 0.9 and 1.2; the surface energy is untested."}, "notes": ["The band edges are the crystal's own, and leave out the face's states in the gap.", "The slab is bare and stoichiometric. A learned potential (PET-OMat) chose its cut and starting positions, from which r²SCAN relaxed it, with its middle held. A reconstruction may have been missed.", "The remaining notes are on the crystal's structure and ground state.", "The measured crystal that matches it was made under high pressure, and may be only metastable at normal pressure.", "The gap in r²SCAN is typically 20 to 30% too narrow, by our tests."], "caution": "Some of these results are doubtful; see the notes after them.", "values": {"surface_energy_J_per_m2": 1.37, "ionisation_energy_eV": 6.93, "electron_affinity_eV": 1.07, "ionisation_energy_hse06_eV": 7.75, "electron_affinity_hse06_eV": 0.81, "gap_at_face_eV": 4.31, "filled_surface_states_above_valence_top_eV": 1.33, "empty_surface_states_below_conduction_bottom_eV": 0.22, "tensile_surface_stress_averaged_over_directions_N_per_m": -2.9, "outer_atoms_move_out_from_slab_middle_A": {"Si": -1.46}}, "structure": {"cell": {"a": 6.52, "b": 7.243, "c": 7.55, "alpha": 69.52, "beta": 81.62, "gamma": 84.79}, "sites": [["Ca", "2i", 0.113, 0.5291, 0.2134], ["Ca", "2i", 0.318, 0.9587, 0.3202], ["Si", "1a", 0, 0, 0], ["Si", "1h", 0.5, 0.5, 0.5], ["Si", "2i", 0.1581, 0.1841, 0.5785], ["Si", "2i", 0.3, 0.7468, 0.778], ["Si", "2i", 0.3739, 0.3015, 0.93], ["O", "2i", 0.025, 0.8477, 0.2417], ["O", "2i", 0.0696, 0.199, 0.387], ["O", "2i", 0.1204, 0.8054, 0.9339], ["O", "2i", 0.2167, 0.496, 0.9002], ["O", "2i", 0.2496, 0.3998, 0.5386], ["O", "2i", 0.2537, 0.1002, 0.9853], ["O", "2i", 0.3263, 0.9985, 0.6338], ["O", "2i", 0.3846, 0.6893, 0.5809], ["O", "2i", 0.4499, 0.6573, 0.2554], ["O", "2i", 0.4779, 0.2761, 0.1231]], "relaxed_in": "r²SCAN", "starting_structure": "a measured one from the Crystallography Open Database", "slab": {"atoms": 96, "thickness_A": 18.0, "surface_cell": {"a": 6.52, "b": 8.44, "gamma": 93.0}}}, "ground_state": {"method": "r²SCAN", "program": "dft", "energy_above_hull_meV_per_atom": 62, "magnetic_order": "none"}, "notes_on_the_results": {"notes": ["Relaxing forms new Si–O bonds of 1.69 Å in place of severed ones.", "It moves Si atoms by up to 1.5 Å, so the values are of a face that has rearranged, and may no longer end as it was cut.", "The lowest of the face's empty states lies only 1.29 eV under the vacuum level, and so may reach well outside the face.", "The face's states suggest that broken Si–O bonds are left dangling, and a face that rebonds can have a far lower energy and other band edges.", "The cut breaks 10.9 Ca–O (2.40 to 2.49 Å) and 7.3 Si–O (1.69 to 1.82 Å) bonds per nm², besides 3.6 Ca–O (3.02 Å) contacts, for the two new faces together.", "Another cut of this face, which the learned potential puts about as low or lower, wasn't calculated to the end or failed a check."]}, "run_times": {"this_property": ["The learned potential PET-OMat, first guess at the structure, which DFT may not use (32 atoms): 10 s on 4 vCPUs (Intel Xeon).", "The learned potential PET-OMat, screening and relaxations of candidate slabs, 6 runs: from 6.1 min (at most 128 atoms, 1 face) to 16 min (at most 128 atoms, 16 faces) on 16 vCPUs, summing to 54 min.", "r²SCAN relaxation in a fixed cell, 7 runs (cell with vacuum): from 25 s (64 atoms, 6 k-points, 6 steps) to 3.2 min (128 atoms, 4 k-points, 6 steps) on 16 vCPUs, summing to 9.2 min.", "r²SCAN single point, 2 runs: 15 s (32 atoms, 48 k-points) and 2.2 min (128 atoms, 6 k-points, cell with vacuum) on 4 vCPUs.", "r²SCAN single point, 19 runs: from 7 s (32 atoms, 36 k-points) to 5.7 min (96 atoms, 72 k-points, cell with vacuum) on 16 vCPUs (AMD EPYC), summing to 21 min.", "r²SCAN single point with band energies, 3 runs (cell with vacuum): from 61 s (96 atoms, 12 k-points, bands at 20 k-points) to 3.8 min (192 atoms, 6 k-points, bands at 17 k-points) on 16 vCPUs (AMD EPYC), summing to 6.5 min.", "r²SCAN single point with band energies, 2 runs (32 atoms, bands at 1 k-point): 13 s (18 k-points) and 14 s (24 k-points) on 4 vCPUs.", "HSE06 single point with band energies (32 atoms, 18 k-points, bands at 2 k-points): 30 s on 16 vCPUs (Intel Xeon).", "HSE06 single point, 2 runs (64 atoms, 4 k-points, cell with vacuum): 9.9 to 11 min each on 16 vCPUs (AMD EPYC).", "Together these used 30 vCPU-hours.", "These runs were for 6 cuts of its faces together."]}}